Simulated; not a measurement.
{"formula": "CdS", "space_group": "Fm-3m", "property": "point defect", "of": {"defect": "In on Cd's site"}, "method": {"name": "r²SCAN supercell at one k-point, searched from several starting structures in PBEsol, corrected for its size, and set against HSE06's band edges", "program": "VASP 6.6.1, with our DFT code for the band edges and the permittivity, and pydefect 0.10.1 for the correction"}, "notes": ["Charges from +1 to −1 were calculated, in a supercell of 54 atoms whose images lie 11.6 Å apart. There, at one mean-value k-point, away from Γ, VASP relaxed nine defect structures with PBEsol, and then, with r²SCAN, the best at each charge that the defect held. A relaxation stops, often at its first step in the second functional, once it is predicted to gain under 4 meV more in the first or 8 meV in the second, and that gain is counted. One that runs out of steps may have up to 50 meV left. The size correction (after Kumagai and Oba) uses a static permittivity of 29.", "Only the nearest neighbours are listed, so longer bonds may be left out.", "The remaining notes are on the crystal's structure and ground state.", "A real form can lie above another if it is made at high pressure or temperature. DFT can also misrank two forms, as r²SCAN puts rutile above anatase, and hcp Co above bcc."], "caution": "Some of these results are doubtful; see the notes after them.", "structure": {"cell": {"a": 5.453}, "sites": [["Cd", "4a", 0, 0, 0], ["S", "4b", 0.5, 0.5, 0.5]], "relaxed_in": "r²SCAN", "starting_structure": "a calculated one from the Materials Project"}, "values": {"host_band_gap_eV": 1.24, "stable_charges": [1, 0], "transition_levels": [{"charges": "+1/0", "above_valence_band_eV": 1.23, "below_conduction_band_eV": 0.0, "kind": "shallow donor"}], "formation_energy_with_fermi_level_at_valence_band_top_eV": {"+1": -1.44, "0": -0.2}, "formation_energy_with_fermi_level_in_mid_gap_eV": -0.82, "growth_for_these_energies": {"favours_the_defect": "most", "chemical_potentials_from_elements_at_0_K_eV": {"In": 0.0, "Cd": -0.04}, "in_equilibrium_with": ["elemental In", "solid CdIn₂S₄ from the Materials Project"]}}, "measured": ["Measured on CdS (P63mc): defect level below the conduction band 34 meV (for In, donor, cation site).", "Measured on CdS (P63mc): defect level below the conduction band 0.03 eV (for In, donor, on Cd site).", "Measured on CdS (P63mc): defect level below the conduction band 33.8 meV (for In, donor).", "Measured on CdS (P63mc): defect level below the conduction band 0.03 eV (for In, donor, Cd site)."], "ground_state": {"method": "r²SCAN", "program": "our DFT code", "energy_above_hull_meV_per_atom": 80, "magnetic_order": "none"}, "notes_on_the_results": {"notes": ["Its formation energy is below zero at every Fermi level, so either the crystal takes up this defect in bulk, or a competing phase that would limit it isn't listed.", "Aligned by the mean electrostatic potential, HSE06's valence-band top lies 0.37 eV below r²SCAN's, and its conduction-band bottom 0.14 eV above r²SCAN's, whose gap is 0.72 eV with the supercell's settings. Unless it is said below, a deep level stays put while those edges move, so its depth changes by that edge's shift.", "The level (+1/0) is shallow: no deeper state of its electron was found by a search that began in PBEsol, and a hydrogen-like model with a calculated band mass of 0.23 free-electron masses binds it by under 0.01 eV.", "At a charge of +1, it has 6 S at 2.65 Å, where Cd had 6 S at 2.73 Å.", "At a charge of −1 the extra electrons spread widely from each of the search's usual starting structures that settled in PBEsol, whose conduction band lies too low. So three distorted starting structures were relaxed again at a k-point where that band lies 0.35 eV higher. None gave a settled structure with those electrons localised in the gap. A DX centre isn't ruled out.", "With the Fermi level at the valence-band top, the formation energy is 2.32 eV at a charge of −1. By these runs that charge is never stable, and in a larger cell the defect may not keep it.", "The remaining notes are on the crystal's structure and ground state.", "The crystal lies 80 meV per atom above another structure of this formula, a measured one (COD 1011054) in space group P6_3mc.", "At its size, the gap in r²SCAN is typically 20 to 40% too narrow, by our tests, and can be under half the real one."], "on_the_method": {"known_error": "Twenty donors' levels were 0.15 eV from measured ones on average, but the seven deeper than 0.1 eV were 0.4 off and the worst 1.4; formation energies were 0.5 eV off for Schottky and Frenkel pairs, nearly all in halides, and a like calculation of neutral oxygen vacancies was 0.8 eV off."}}, "run_times": {"this_property": ["Our DFT code, r²SCAN single point (2 atoms, 6×6×6 k-mesh): 4 s on 4 vCPUs (Intel Xeon Platinum 8259CL).", "Our DFT code, HSE06 single point with band energies (2 atoms, 7×7×7 k-mesh, bands at 3 k-points): 32 s on 16 vCPUs (AMD EPYC).", "Our DFT code, r²SCAN single point with band energies (2 atoms, 432 k-points, bands at 4 k-points): 4 s on 4 vCPUs (AMD EPYC).", "Our DFT code, r²SCAN DFPT Γ-point phonons, permittivity and Born charges with their ground state (2 atoms, 7×7×7 k-mesh, further k-points of its own for the field's response): 11 s on 4 vCPUs (AMD EPYC).", "pydefect, finite-size charge corrections, 9 runs: 2 to 3 s each on 4 vCPUs (AMD EPYC), summing to 24 s.", "Its runs, timed or not, include those on the perfect crystal, and any on an element, but not those behind its hull of competing phases."]}}